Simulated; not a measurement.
{"formula": "Rb2MnF6", "space_group": "P6_3mc", "property": "lattice thermal conductivity", "of": {"temperature_K": 300}, "method": {"name": "the phonons' Boltzmann equation with three-phonon, four-phonon and isotope scattering but none by spins, and wave-like tunnelling between branches, on forces from r²SCAN+U", "program": "The DFT code, phono3py 4.13 and FourPhonon 1.3, with our own scripts for the force constants", "known_error": "In our test of r²SCAN near 300 K on 7 crystals with such strongly damped phonons, it was typically a factor of 1.4 from the measured value, and mostly too low. None of those was a metal or a magnet, or held hydrogen."}, "notes": ["The conductivity is a mean over directions, for the perfect lattice as it is at 0 K, whether or not that survives to this temperature.", "The force constants were fitted to the forces in 78 randomly displaced supercells, with Born charges found by perturbation theory with PBEsol+U, on the crystal as relaxed in that, with a U of 3.9 eV on Mn.", "The forces are those of the ferromagnetic state that was calculated, at 0 K. Heat that the spins carry is left out, and so is their scattering of phonons. That scattering would lower the lattice's part, above all where the spins are disordered. In our test at 300 K, MnF₂, MnO and MnTe, and NiO and Fe₂O₃ with a U, came out at 0.7 to 1.4 times their measured conductivities, but Cr₂O₃ at 3.4 times.", "The strongest bonds set the cubic forces' share, which says little of a loosely held atom.", "The carriers' medians are weighted by the heat that each mode carries, and that of the free path needn't be the product of the other two. These medians follow whichever modes still carry the heat, so more scattering can raise them.", "Branches are counted from the lowest at each wavevector.", "The phonons' mesh has 405 wavevectors, and a listed mode's share of the heat is that of all its equivalent wavevectors together. The modes nearest Γ also stand for the longer waves that the mesh misses, so their shares, and those of the lowest frequencies, depend on the mesh. The four-phonon rates are sampled at random, so the lifetime and share of a mode that is scattered mostly that way can be far off.", "Tunnelling between branches is in the conductivity, and is left out of the shares of the heat and of the medians.", "An element's sites are numbered in the order in which the structure lists them.", "The heat capacity and the diffusivity too are the vibrations' alone.", "Wavevectors q are in the reciprocal axes of the conventional cell.", "The remaining notes are on the crystal's structure and ground state.", "In our tests on five chlorides and bromides, the gap in r²SCAN with a U was up to 1.5 eV too narrow. We have tested no fluoride, whose gap may be several eV too narrow.", "r²SCAN+U can choose the wrong magnetic order, or give one to a crystal that really has none."], "caution": "Some of these results are doubtful; see the notes after them.", "structure": {"cell": {"a": 5.91, "c": 9.6}, "sites": [["Rb", "2a", 0, 0, 0], ["Rb", "2b", "1/3", "2/3", 0.2257], ["Mn", "2b", "1/3", "2/3", 0.8437], ["F", "6c", 0.1857, 0.8143, 0.7387], ["F", "6c", 0.477, 0.523, 0.9543]], "relaxed_in": "r²SCAN+U (U = 1.7 eV on Mn)", "starting_structure": "a measured one from the Crystallography Open Database"}, "values": {"conductivity_W_per_m_K": 0.78, "conductivity_by_axis_W_per_m_K": {"a": 0.84, "b": 0.84, "c": 0.67}, "isotopically_pure_conductivity_W_per_m_K": 0.78, "conductivity_in_100_nm_grains_W_per_m_K": 0.73, "conductivity_by_axis_within_one_100_nm_grain_W_per_m_K": {"a": 0.78, "b": 0.78, "c": 0.63}, "frequency_below_which_heat_is_carried_in_100_nm_grains_cm-1": {"50%": 44, "90%": 96}, "percent_of_heat_by_the_lowest_three_branches_in_100_nm_grains": 62, "lattice_thermal_diffusivity_mm2_per_s": 0.36, "isochoric_heat_capacity_MJ_per_m3_K": 2.17, "heat_carriers": {"median_free_path_nm": 5.6, "median_speed_km_per_s": 1.7, "median_lifetime_ps": 3.1, "percent_of_heat_capacity_that_carries_half_the_heat": 1.5}, "frequency_below_which_heat_is_carried_cm-1": {"50%": 42, "90%": 88}, "percent_of_heat_by_frequency_cm-1": {"0 to 50": 66, "50 to 100": 25, "100 to 150": 4, "150 to 200": 0, "200 to 250": 0, "250 to 300": 0, "over 300": 5}, "percent_of_heat_by_branch": {"1": 18, "2": 21, "3": 25, "4": 9, "5": 9, "6": 2, "7 to 54": 16}, "modes_that_carry_the_most_heat": [{"branch": 3, "at": "q = (1/9, 0, 0)", "equivalent_wavevectors": 6, "frequency_cm-1": 24, "speed_km_per_s": 3.3, "lifetime_ps": 9.1, "percent_of_heat": 6.3}, {"branch": 3, "at": "q = (1/9, 0, 1/5)", "equivalent_wavevectors": 12, "frequency_cm-1": 32, "speed_km_per_s": 3.1, "lifetime_ps": 5.5, "percent_of_heat": 5.9}, {"branch": 1, "at": "q = (1/9, 0, 1/5)", "equivalent_wavevectors": 12, "frequency_cm-1": 18, "speed_km_per_s": 1.7, "lifetime_ps": 8.1, "percent_of_heat": 2.8}, {"branch": 2, "at": "q = (1/9, 0, 0)", "equivalent_wavevectors": 6, "frequency_cm-1": 13, "speed_km_per_s": 1.8, "lifetime_ps": 11, "percent_of_heat": 2.4}, {"branch": 2, "at": "q = (1/9, 0, 1/5)", "equivalent_wavevectors": 12, "frequency_cm-1": 18, "speed_km_per_s": 1.8, "lifetime_ps": 6.6, "percent_of_heat": 2.3}, {"branch": 5, "at": "q = (1/9, 0, 2/5)", "equivalent_wavevectors": 12, "frequency_cm-1": 47, "speed_km_per_s": 2.7, "lifetime_ps": 3.2, "percent_of_heat": 2.0}, {"branch": 1, "at": "q = (1/9, 0, 0)", "equivalent_wavevectors": 6, "frequency_cm-1": 13, "speed_km_per_s": 1.8, "lifetime_ps": 10, "percent_of_heat": 2.0}, {"branch": 3, "at": "q = (1/9, 1/9, 0)", "equivalent_wavevectors": 6, "frequency_cm-1": 41, "speed_km_per_s": 3.0, "lifetime_ps": 4.5, "percent_of_heat": 1.9}], "heat_capacity_weighted_anharmonic_linewidth_percent_of_frequency": 6.0, "that_linewidth_without_four_phonon_scattering_percent": 1.8, "cubic_forces_at_classical_thermal_displacements_percent_of_harmonic": 20, "four_phonon_percent_of_heat_carrying_phonons_scattering": 26, "tunnelling_percent_of_conductivity": 24}, "ground_state": {"method": "r²SCAN+U", "program": "dft", "energy_above_hull_meV_per_atom": 0, "magnetic_order": "ferromagnetic", "kind_of_order_is_decided_in_this_method": false}, "notes_on_the_results": {"notes": ["The conductivity would be 55% higher without four-phonon scattering, and unchanged in the relaxation-time approximation. The rise without four-phonon scattering is more than those collisions' share suggests, partly since it rests on modes with little other scattering, which are sampled coarsely.", "Our own correction for the longest sound waves, which phono3py's mesh samples poorly, gives 8% of the conductivity.", "The grains' walls are taken to scatter every phonon. The conductivity in grains includes 0.19 W/(m K) of tunnelling, which was calculated again with the walls' scattering added to the modes' widths. The values by axis within one grain include tunnelling.", "Tunnelling isn't calculated again for the mean values without four-phonon scattering and with one isotope of each element, but is held at 0.19 W/(m K).", "By the fitted force constants, the lowest optical mode at Γ is 47 cm⁻¹, moving the atoms mostly perpendicular to c, with 44% of its kinetic energy on Rb (27% on Rb2 and 17% on Rb1), 38% on F (22% on F1 and 15% on F2) and 18% on Mn; and the lowest mode of the waves that double the cell, at A, is 29 cm⁻¹, moving the atoms mostly perpendicular to c, with 50% of its kinetic energy on Rb (25% on Rb2 and 25% on Rb1), 34% on F (18% on F1 and 16% on F2) and 16% on Mn. Under 40 cm⁻¹ the fit can be off by tens of cm⁻¹, and can hide a weak instability. A mode can be low because its atoms are heavy, so these shares needn't show which atom is held most loosely.", "At 300 K its phonons are strongly damped. Heat then also shifts their frequencies, which is left out, and can change the value by a third or more.", "A separate calculation of its harmonic spectrum, by frozen waves, found no imaginary mode at its own wavevectors.", "The remaining notes are on the crystal's structure and ground state.", "The magnetic order is undecided, since the lowest states are too close to rank with confidence."]}, "run_times": {"this_property": ["Drawing of randomly displaced supercells: 2 s on 4 vCPUs (Intel Xeon).", "r²SCAN+U single point, 82 runs (spin-polarised): from 10 s (54 atoms, 6 k-points) to 51 s (90 atoms, 6 k-points) on 16 vCPUs, summing to 35 min.", "PBEsol+U single point, 2 runs (18 atoms, spin-polarised): 14 s (48 k-points) and 30 s (196 k-points) on 4 vCPUs (AMD EPYC).", "PBEsol+U relaxation (18 atoms, 48 k-points, spin-polarised, 5 steps): 18 s on 4 vCPUs (AMD EPYC).", "PBEsol+U single point with band energies, 2 runs (18 atoms, 196 k-points, spin-polarised): 10 s (bands at 24 k-points) and 17 s (bands at 50 k-points) on 16 vCPUs (AMD EPYC).", "PBEsol+U DFPT permittivity and Born charges with their ground state (18 atoms, 48 k-points, further k-points of its own for the field's response, spin-polarised): 25 s on 16 vCPUs (AMD EPYC).", "phono3py and FourPhonon, phonon Boltzmann transport with three-phonon scattering and randomly sampled four-phonon processes, after a fit of force constants to given forces (18 atoms, 405 three-phonon q-points): 3.2 min on 16 vCPUs (AMD EPYC).", "Together these used 10 vCPU-hours."]}}